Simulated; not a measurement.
{"formula": "ZrSnO4", "space_group": "C2/c", "property": "Mössbauer parameters", "of": {"nucleus": "119Sn"}, "method": {"name": "r²SCAN", "program": "dft", "known_error": "In our tests its isomer shifts missed 27 measured ones by 0.12 mm/s on average, and its splittings were typically a quarter off, and too large for tin(II)."}, "notes": ["The parameters are for atoms at rest. Velocities are for the γ ray of 23.87 keV. The splitting has the sign of eQVzz, for the excited level's tabulated quadrupole moment Q of −132 mb (Stone, IAEA, INDC(NDS)-0833, 2021).", "The isomer shift is against CaSnO₃ or SnO₂, from the density at the nucleus by a straight line that is fitted to the measured shifts of 27 sites. How well it ranks similar crystals hasn't been tested.", "Spin–orbit coupling is left out, which can move the gradients at and beside Sn. In our tests it moved some heavy elements' by next to nothing, and Bi's in Bi₂Se₃ by over half.", "The remaining notes are on the crystal's structure and ground state.", "The gap in r²SCAN is typically 20 to 30% too narrow, by our tests."], "caution": "The crystal's structure or ground state is in some doubt; see the notes after the results.", "structure": {"cell": {"a": 6.844, "b": 10.61, "c": 5.061, "beta": 131.5}, "sites": [["Zr", "4e", 0, 0.1366, 0.25], ["Sn", "4e", 0, 0.5978, 0.25], ["O", "8f", 0.1783, 0.2851, 0.6601], ["O", "8f", 0.2432, 0.031, 0.7441]], "relaxed_in": "r²SCAN", "starting_structure": "a calculated one from the Alexandria database"}, "values": {"sites": {"Sn": {"isomer_shift_mm_per_s": 0.19, "quadrupole_splitting_mm_per_s": 0.75, "Vzz_1e21_V_per_m2": -8.99, "asymmetry": 0.19, "Vzz_axis": "at 46° to its shortest bond (to O)"}}}, "ground_state": {"method": "r²SCAN", "program": "dft", "energy_above_hull_meV_per_atom": 67, "magnetic_order": "none"}, "notes_on_the_results": {"notes": ["By Löwdin's projections, Sn's valence shell holds 0.82 s and 1.46 p electrons, of which the p orbital along the axis of Vzz holds 0.51 electrons, and the two across it 0.48 each on average. These counts move charge from anions to cations, so they compare only between sites with like neighbours, and to about 0.03 electron. In our tests an imbalance of under 0.2 electron followed the gradient poorly. In a few test crystals an s electron was worth about +3.6 mm/s of shift, and a p electron −0.4.", "The remaining notes are on the crystal's structure and ground state.", "Another structure of this formula, one from Alexandria in space group Cmmm, lies 26 meV per atom below the crystal."]}, "run_times": {"this_property": ["r²SCAN single point with electric field gradients (12 atoms, 288 k-points): 13 s on 4 vCPUs (AMD EPYC).", "r²SCAN single point (12 atoms, 288 k-points): 18 s on 4 vCPUs (AMD EPYC).", "Together these used 2.1 vCPU-minutes."]}}